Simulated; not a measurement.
{"formula": "Ca2Ni3Ga4", "space_group": "Fmmm", "property": "relaxed structure and formation energy", "method": {"name": "r²SCAN", "program": "dft", "known_error": "On alloys and other crystals with few anions or none in our tests, it missed measured formation enthalpies by 0.05 eV per atom and volumes by 1.5% on average. Its competing phases and elements may have used any of our builds. Put on one zero, their energies agreed within 0.13 meV per atom in nine of ten, but about one magnetic run in fifty ended in another state."}, "notes": ["A learned potential took the relaxation's first steps, and DFT finished it. No distortion of lower symmetry was looked for, except any that an order of spins or orbitals brings, so the crystal may be unstable against one.", "The hull is built from a list of measured and predicted phases of these elements, in the same method. Most of those were relaxed by a learned potential and then loosely by DFT, which in a few left the potential's cell as it was.", "In our tests the cohesive energies of 22 transition metals missed by 0.4 eV per atom on average, and a compound carries its elements' errors in proportion.", "The states at the Fermi level are averaged over about 0.1 eV.", "A label such as Ni1 counts that element's sites, in the structure's order.", "The formation energy is relative to fcc Ca, ferromagnetic fcc Ni and α-Ga.", "Our list of phases has no other structure of this formula, so none was compared.", "This is the lowest state found from seven collinear starts."], "structure": {"cell": {"a": 5.29, "b": 9.098, "c": 12.609}, "sites": [["Ca", "8i", 0, 0, 0.3712], ["Ni", "4a", 0, 0, 0], ["Ni", "8e", 0.25, 0.25, 0], ["Ga", "16m", 0, 0.1732, 0.1513]], "relaxed_in": "r²SCAN", "before_relaxation": {"source": "a calculated one from the Alexandria database", "space_group": "Fmmm", "cell": {"a": 5.347, "b": 9.147, "c": 12.763}, "sites": [["Ca", "8i", 0, 0, 0.3716], ["Ni", "4a", 0, 0, 0], ["Ni", "8e", 0.25, 0.25, 0], ["Ga", "16m", 0, 0.1728, 0.153]]}}, "values": {"formation_energy_eV_per_atom": -0.39, "energy_above_hull_meV_per_atom": 125, "cohesive_energy_eV_per_atom": 3.67, "band_gap_eV": 0.0, "states_at_fermi_level_per_eV_per_atom": 0.5, "unenhanced_sommerfeld_coefficient_mJ_per_K2_per_mol_of_atoms": 1.17, "density_g_per_cm3": 5.86, "volume_Å3_per_atom": 16.86, "magnetic_order": "none", "dimensions_of_bonding": 3, "is_polar": false, "nearest_neighbours_Å": {"Ni–Ga": 2.42, "Ca–Ga": 2.99}, "neighbours": {"Ca": "8 Ga (2 at 2.99, 4 at 3.09 and 2 at 3.19 Å), 6 Ni (4 at 3.09 and 2 at 3.10 Å) and 1 Ca at 3.25 Å", "Ni1": "4 Ga at 2.47 Å, 4 Ni at 2.63 Å and 4 Ca at 3.10 Å [icosahedron]", "Ni2": "4 Ga at 2.42 Å, 4 Ni (2 at 2.63 and 2 at 2.64 Å) and 4 Ca at 3.09 Å [icosahedron]", "Ga": "3 Ni (2 at 2.42 and 1 at 2.47 Å), 4 Ga (1 at 2.85, 2 at 2.99 and 1 at 3.15 Å) and 4 Ca (1 at 2.99, 2 at 3.09 and 1 at 3.19 Å)"}, "lowest_mixture_of_other_formulas": [{"formula": "CaNi2Ga3", "space_group": "Cmcm", "share_of_atoms": 0.5, "formation_energy_eV_per_atom": -0.514, "structure_is_from": "the Materials Project"}, {"formula": "Ca3Ni4Ga4", "space_group": "I-43m", "share_of_atoms": 0.458, "formation_energy_eV_per_atom": -0.508, "structure_is_from": "the Materials Project"}, {"formula": "CaGa2", "space_group": "P6_3/mmc", "share_of_atoms": 0.042, "formation_energy_eV_per_atom": -0.601, "structure_is_from": "the Materials Project"}], "energy_above_that_mixture_meV_per_atom": 125}, "run_times": {"relaxation_and_ground_state": ["The learned potential PET-OMat, first guess at the structure, which DFT may not use (9 atoms): 19 s on 4 vCPUs (AMD EPYC).", "r²SCAN single point, 9 runs (9 atoms): from 9 s (216 k-points, light settings) to 33 s (245 k-points, spin-polarised, light settings) on 4 vCPUs (Intel Xeon), summing to 3.4 min.", "r²SCAN single point, 6 runs (spin-polarised): from 11 s (18 atoms, 108 k-points, light settings) to 97 s (18 atoms, 128 k-points, light settings) on 16 vCPUs, summing to 3.2 min.", "r²SCAN relaxation (9 atoms, 245 k-points, 6 steps): 7 s on 16 vCPUs (AMD EPYC).", "r²SCAN single point with band energies (9 atoms, 360 k-points, bands at 254 k-points): 15 s on 16 vCPUs (AMD EPYC).", "Together these used 72 vCPU-minutes."]}}